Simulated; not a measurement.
{"series": "A surface atom desorbs with its end groups (the surface: bare GaAs(110); the earlier steps: 1 × HX on one Ga; what leaves with it: X; the atom: Ga)", "what_changes": "the halogen X", "about": "These values are gathered from the members' own records, and the series may have further members that aren't given here. A pair of members is compared in the methods that have both. The methods disagree on it if two put it in opposite orders, each by more than any stated margin, and it's otherwise too close to tell if one is within that margin. Signs are counted likewise. A percentage is null where the mean size is within the margin. Agreement between methods doesn't show that they're right.", "quantities": [{"quantity": "the largest rise on the whole way from the reactants to the products, any desorption included, in eV", "methods_and_checks": ["Plane-wave PAW DFT on slabs in VASP 6.6.1, with no zero-point terms. A learned potential proposed the structures, r²SCAN+rVV10 converged them, and any other method is a single point on those. This sort of step hasn't been checked against measurements. Where 17 saddles from the same search were set against experiments, mostly for small molecules on silicon and metals, r²SCAN+rVV10's energy from the gas was off by 0.38 eV on average (70% of their mean size), and too low in 16. These checks, and any counts of repeated searches, are from calculations in our DFT code, another code. The quickest 26 of 28 steps that were searched afresh in both codes had the same sort of outcome, though in one a search found only a part of the path. Their r²SCAN+rVV10 barriers and other energies differed by a mean 0.018 eV (under 2%), and by at most 0.05 eV but for two reaction energies (0.13 and 0.28 eV), whose searches probably found different products. The other 2 weren't compared. RPBE has no dispersion term, so can put a state that dispersion binds, as it does a large adsorbed molecule, far too high. The methods' agreement is therefore also counted without it."], "members": [{"member": "F", "note": "Its own record lists a doubt.", "r²SCAN+rVV10": 2.73, "HSE06-D3(BJ)": 2.83, "rev-vdW-DF2": 2.26, "RPBE": 2.17}, {"member": "Cl", "note": "Its own record lists a doubt.", "r²SCAN+rVV10": 2.89, "HSE06-D3(BJ)": 3.05, "rev-vdW-DF2": 2.27, "RPBE": 2.13}, {"member": "Br", "note": "Its own record lists a doubt.", "r²SCAN+rVV10": 2.91, "HSE06-D3(BJ)": 3.11, "rev-vdW-DF2": 2.24, "RPBE": 2.1}], "agreement": {"margin": 0.03, "all methods but RPBE": {"on_each_member's_sign": {"agree": 3, "disagree": 0}, "on_each_pair's_order": {"agree": 0, "disagree": 0, "too_close_to_tell": 3}}, "all methods": {"on_each_member's_sign": {"agree": 3, "disagree": 0}, "on_each_pair's_order": {"agree": 0, "disagree": 2, "too_close_to_tell": 1}}, "HSE06-D3(BJ) against r²SCAN+rVV10": {"on_each_member's_sign": {"agree": 3, "disagree": 0}, "on_each_pair's_order": {"agree": 2, "disagree": 0, "too_close_to_tell": 1}, "mean_difference": 0.153, "mean_absolute_difference_as_percent_of_the_mean_size": 5.4, "mean_absolute_difference_in_changes_between_members_as_percent_of_their_mean_size": 55.6}, "rev-vdW-DF2 against r²SCAN+rVV10": {"on_each_member's_sign": {"agree": 3, "disagree": 0}, "on_each_pair's_order": {"agree": 0, "disagree": 0, "too_close_to_tell": 3}, "mean_difference": -0.587, "mean_absolute_difference_as_percent_of_the_mean_size": 20.6, "mean_absolute_difference_in_changes_between_members_as_percent_of_their_mean_size": 111.1}, "RPBE against r²SCAN+rVV10": {"on_each_member's_sign": {"agree": 3, "disagree": 0}, "on_each_pair's_order": {"agree": 0, "disagree": 2, "too_close_to_tell": 1}, "mean_difference": -0.71, "mean_absolute_difference_as_percent_of_the_mean_size": 25.0, "mean_absolute_difference_in_changes_between_members_as_percent_of_their_mean_size": 138.9}}}, {"quantity": "the reaction energy, in eV", "methods_and_checks": ["Plane-wave PAW DFT on slabs in VASP 6.6.1, with no zero-point terms. A learned potential proposed the structures, r²SCAN+rVV10 converged them, and any other method is a single point on those. This sort of step hasn't been checked against measurements. Where 17 saddles from the same search were set against experiments, mostly for small molecules on silicon and metals, r²SCAN+rVV10's energy from the gas was off by 0.38 eV on average (70% of their mean size), and too low in 16. These checks, and any counts of repeated searches, are from calculations in our DFT code, another code. The quickest 26 of 28 steps that were searched afresh in both codes had the same sort of outcome, though in one a search found only a part of the path. Their r²SCAN+rVV10 barriers and other energies differed by a mean 0.018 eV (under 2%), and by at most 0.05 eV but for two reaction energies (0.13 and 0.28 eV), whose searches probably found different products. The other 2 weren't compared. RPBE has no dispersion term, so can put a state that dispersion binds, as it does a large adsorbed molecule, far too high. The methods' agreement is therefore also counted without it."], "members": [{"member": "F", "note": "Its own record lists a doubt.", "r²SCAN+rVV10": 2.73, "HSE06-D3(BJ)": 2.81, "rev-vdW-DF2": 1.99, "RPBE": 1.45}, {"member": "Cl", "note": "Its own record lists a doubt.", "r²SCAN+rVV10": 2.89, "HSE06-D3(BJ)": 3.05, "rev-vdW-DF2": 2.17, "RPBE": 1.47}, {"member": "Br", "note": "Its own record lists a doubt.", "r²SCAN+rVV10": 2.91, "HSE06-D3(BJ)": 3.11, "rev-vdW-DF2": 2.2, "RPBE": 1.44}], "agreement": {"margin": 0.03, "all methods but RPBE": {"on_each_member's_sign": {"agree": 3, "disagree": 0}, "on_each_pair's_order": {"agree": 2, "disagree": 0, "too_close_to_tell": 1}}, "all methods": {"on_each_member's_sign": {"agree": 3, "disagree": 0}, "on_each_pair's_order": {"agree": 0, "disagree": 0, "too_close_to_tell": 3}}, "HSE06-D3(BJ) against r²SCAN+rVV10": {"on_each_member's_sign": {"agree": 3, "disagree": 0}, "on_each_pair's_order": {"agree": 2, "disagree": 0, "too_close_to_tell": 1}, "mean_difference": 0.147, "mean_absolute_difference_as_percent_of_the_mean_size": 5.2, "mean_absolute_difference_in_changes_between_members_as_percent_of_their_mean_size": 66.7}, "rev-vdW-DF2 against r²SCAN+rVV10": {"on_each_member's_sign": {"agree": 3, "disagree": 0}, "on_each_pair's_order": {"agree": 2, "disagree": 0, "too_close_to_tell": 1}, "mean_difference": -0.723, "mean_absolute_difference_as_percent_of_the_mean_size": 25.4, "mean_absolute_difference_in_changes_between_members_as_percent_of_their_mean_size": 16.7}, "RPBE against r²SCAN+rVV10": {"on_each_member's_sign": {"agree": 3, "disagree": 0}, "on_each_pair's_order": {"agree": 0, "disagree": 0, "too_close_to_tell": 3}, "mean_difference": -1.39, "mean_absolute_difference_as_percent_of_the_mean_size": 48.9, "mean_absolute_difference_in_changes_between_members_as_percent_of_their_mean_size": 105.6}}}]}